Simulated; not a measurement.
{"formula": "Sb2Te2Se", "space_group": "Pnma", "property": "electric field gradients and quadrupole couplings", "method": {"name": "r²SCAN+rVV10", "program": "dft", "known_error": "In our tests on 74 crystals, 83 quadrupole couplings of various elements lay typically 10% from the measured ones, and within 25% four times in five, though small ones can be far off."}, "notes": ["The gradients are for atoms at rest. Vzz is the tensor's principal value of largest size. A coupling is the size of eQVzz/h, for the isotope's tabulated quadrupole moment Q (Stone, IAEA, INDC(NDS)-0833, 2021). A site's number counts its element's sites in the structure's order.", "Spin–orbit coupling is left out, which can move the gradients at and beside Sb and Te. In our tests it moved some heavy elements' by next to nothing, and Bi's in Bi₂Se₃ by over half.", "The remaining notes are on the crystal's structure and ground state.", "Without spin–orbit coupling, a narrow gap in r²SCAN+rVV10 of a compound of Sb, Te, Hg or Tl can be too wide as well as too narrow."], "caution": "The crystal's structure or ground state is in some doubt; see the notes after the results.", "structure": {"cell": {"a": 9.836, "b": 6.062, "c": 11.473}, "sites": [["Sb", "4c", 0.087, 0.25, 0.2377], ["Sb", "4c", 0.1648, 0.25, 0.5894], ["Te", "4c", 0.3799, 0.25, 0.0819], ["Te", "4c", 0.4332, 0.25, 0.6841], ["Se", "4c", 0.2833, 0.25, 0.3881]], "relaxed_in": "r²SCAN+rVV10", "starting_structure": "a calculated one from the Alexandria database"}, "values": {"sites": {"Sb1": {"Vzz_1e21_V_per_m2": -10.2, "asymmetry": 0.62, "Vzz_axis": "at 36° to its shortest bond (to Se)", "isotope": "121Sb", "quadrupole_coupling_size_MHz": 134, "highest_NQR_line_MHz": 37.8}, "Sb2": {"Vzz_1e21_V_per_m2": -8.5, "asymmetry": 0.22, "Vzz_axis": "at 36° to its shortest bond (to Se)", "isotope": "121Sb", "quadrupole_coupling_size_MHz": 112, "highest_NQR_line_MHz": 33.2}, "Te1": {"Vzz_1e21_V_per_m2": -29.8, "asymmetry": 0.1}, "Te2": {"Vzz_1e21_V_per_m2": -53.4, "asymmetry": 0.03}, "Se": {"Vzz_1e21_V_per_m2": -35.9, "asymmetry": 0.46}}}, "ground_state": {"method": "r²SCAN+rVV10", "program": "dft", "energy_above_hull_meV_per_atom": 93, "magnetic_order": "none"}, "notes_on_the_results": {"notes": ["By Löwdin's projections, Sb1's p orbital along the axis of Vzz holds 0.93 electrons, and the two across it 0.89 each on average; Sb2's p orbital along the axis of Vzz holds 0.94 electrons, and the two across it 0.90 each on average. These counts move charge from anions to cations, so they compare only between sites with like neighbours, and to about 0.03 electron. In our tests an imbalance of under 0.2 electron followed the gradient poorly.", "The remaining notes are on the crystal's structure and ground state.", "The crystal lies 93 meV per atom above another structure of this formula, a measured one (COD 9007591) in space group R-3m, whose strongest bonds, judged by their lengths, form layers.", "The ground state's band edges weren't searched for again with spin–orbit coupling, so its gap with that may be too wide."]}, "run_times": {"this_property": ["r²SCAN+rVV10 single point with electric field gradients (20 atoms, 60 k-points): 24 s on 16 vCPUs (Intel Xeon).", "r²SCAN+rVV10 single point (20 atoms, 60 k-points): 40 s on 16 vCPUs (Intel Xeon).", "Together these used 17 vCPU-minutes."]}}